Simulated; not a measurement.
{"formula": "TiNiAl", "space_group": "Amm2", "property": "electric field gradients and quadrupole couplings", "method": {"name": "r²SCAN", "program": "our DFT code", "known_error": "In our tests on 74 crystals, none a known magnet or with a U, 83 quadrupole couplings lay typically 10% from the measured ones, but small ones can be far off, and in four salts with nearly degenerate d orbitals Fe's Mössbauer splittings were mostly 1.6 to 3 times too large."}, "notes": ["The gradients are for atoms at rest. Vzz is the tensor's principal value of largest size. A coupling is the size of eQVzz/h, for the isotope's tabulated quadrupole moment Q (Stone, IAEA, INDC(NDS)-0833, 2021). A site's number counts its element's sites in the structure's order.", "The gradients are those of the magnetic state, whose order, uneven filling of the orbitals or slight distortion can give a site a gradient or an asymmetry that the structure's symmetry forbids. Where it makes a site's atoms differ, the largest is given. An NQR line leaves out the hyperfine field of that order, which would split it.", "The remaining notes are on the crystal's structure and ground state.", "r²SCAN can give a metal moments that are too large, or that the real one lacks, and can choose the wrong order."], "caution": "Some of these results are doubtful; see the notes after them.", "values": {"sites": {"Ti1": {"Vzz_1e21_V_per_m2": 0.89, "asymmetry": 0.78, "isotope": "49Ti", "quadrupole_coupling_size_MHz": 5.3, "highest_NQR_line_MHz": 1.06}, "Ti2": {"Vzz_1e21_V_per_m2": -0.78, "asymmetry": 0.55, "isotope": "49Ti", "quadrupole_coupling_size_MHz": 4.68, "highest_NQR_line_MHz": 0.971}, "Ni1": {"Vzz_1e21_V_per_m2": -0.61, "asymmetry": 0.54, "isotope": "61Ni", "quadrupole_coupling_size_MHz": 2.39, "highest_NQR_line_MHz": 1.25}, "Ni2": {"Vzz_1e21_V_per_m2": -0.99, "asymmetry": 0.26, "isotope": "61Ni", "quadrupole_coupling_size_MHz": 3.87, "highest_NQR_line_MHz": 1.96}, "Ni3": {"Vzz_1e21_V_per_m2": -0.81, "asymmetry": 0.93, "isotope": "61Ni", "quadrupole_coupling_size_MHz": 3.17, "highest_NQR_line_MHz": 1.8}, "Al1": {"Vzz_1e21_V_per_m2": -0.94, "asymmetry": 0.03, "Vzz_axis": "towards a neighbouring Ni", "isotope": "27Al", "quadrupole_coupling_size_MHz": 3.32, "highest_NQR_line_MHz": 0.996}, "Al2": {"Vzz_1e21_V_per_m2": -0.92, "asymmetry": 0.15, "Vzz_axis": "towards a neighbouring Ni", "isotope": "27Al", "quadrupole_coupling_size_MHz": 3.24, "highest_NQR_line_MHz": 0.969}}}, "structure": {"cell": {"a": 7.911, "b": 4.99, "c": 8.411}, "sites": [["Ti", "4c", 0.1723, 0, 0], ["Ti", "4c", 0.2931, 0, 0.3297], ["Ni", "2a", 0, 0, 0.4948], ["Ni", "2b", 0.5, 0, 0.8248], ["Ni", "4d", 0, 0.2395, 0.2511], ["Al", "4c", 0.2375, 0, 0.6728], ["Al", "4e", 0.5, 0.2438, 0.0689]], "relaxed_in": "r²SCAN", "starting_structure": "a calculated one from the Materials Project"}, "ground_state": {"method": "r²SCAN", "program": "our DFT code", "energy_above_hull_meV_per_atom": 52, "magnetic_order": "ferromagnetic", "kind_of_order_is_decided_in_this_method": false}, "notes_on_the_results": {"notes": ["By Löwdin's projections, Al1's p orbital along the axis of Vzz holds 0.94 electrons, and the two across it 0.90 each on average; Al2's p orbital along the axis of Vzz holds 0.93 electrons, and the two across it 0.86 each on average. These counts move charge from anions to cations, so they compare only between sites with like neighbours, and to about 0.03 electron. In our tests an imbalance of under 0.2 electron followed the gradient poorly.", "The gradient at Ni1, Ni2 and Ni3 is less sure than the known error says. In our repeats of gradients over 0.3 × 10²¹ V/m² that passed our other checks, our DFT code's and VASP's sizes differed by over a quarter at 17 of 48 sites of Ni and 12 of 44 of Ir, against 4% of all others.", "At Ti1, Ti2, Ni1, Ni2 and Ni3, a coarser mesh of k-points may change the gradient by up to a quarter, or by 0.04 × 10²¹ V/m² where it is small.", "Where the asymmetry is near 1, Vzz's sign and axis say little.", "The remaining notes are on the crystal's structure and ground state.", "The crystal lies 52 meV per atom above another structure of this formula, one built by analogy with a form of TiNiGa, in space group P-62m.", "The magnetic order is undecided, since the lowest states are too close to rank with confidence."]}, "run_times": {"this_property": ["Our DFT code, r²SCAN single point with electric field gradients, 2 runs (12 atoms, spin-polarised): 2.1 min (600 k-points) and 3.2 min (1,152 k-points) on 16 vCPUs (Intel Xeon).", "Our DFT code, r²SCAN single point (12 atoms, 600 k-points, spin-polarised): 50 s on 16 vCPUs (AMD EPYC).", "Together these used 97 vCPU-minutes."]}}